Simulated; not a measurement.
{"series": "on amorphous Ta₂O₅ with 4.7 OH per nm²: Ta(NtBu)(NEt₂)₃ loses one NEt₂ after another, the first as it arrives from the gas", "what_changes": "the number of ligands already lost", "about": "These values are gathered from the members' own records, and the series may have further members that aren't given here. A pair of members is compared in the methods that have both. The methods disagree on it if two put it in opposite orders, each by more than any stated margin, and it's otherwise too close to tell if one is within that margin. Signs are counted likewise. A percentage is null where the mean size is within the margin. Agreement between methods doesn't show that they're right.", "quantities": [{"quantity": "the reaction energy, in eV", "methods_and_checks": ["Plane-wave PAW DFT on slabs in the DFT code, with no zero-point terms. A learned potential proposed the structures, r²SCAN+rVV10 converged them, and any other method is a single point on those. This sort of step missed our check against measurements. Against 4 measured apparent activation energies, of silanes with silica's OH and of water with Al–CH₃, with zero-point terms added, r²SCAN+rVV10 was off by 0.27 eV on average (31% of their mean size), and too low in 2. On the same structures the error was 0.26 eV (30%) in HSE06-D3(BJ), 0.28 eV (33%) in rev-vdW-DF2, 0.48 eV (56%) in RPBE. Of 5 differences over 0.3 eV between those cases, r²SCAN+rVV10 had the right sign in 3, and was off by 0.45 eV (55%) on average. One reference was measured in supercritical CO₂, and one is our slope through two measured rates. No barrier of a metal precursor, or on a nitride, was checked. As a rough test of energies, one molecule's ligand exchanges in r²SCAN+rVV10 released this share of a whole cycle's measured heat, which includes the film's condensation: 72% for Al₂O₃. RPBE has no dispersion term, so can put a state that dispersion binds, as it does a large adsorbed molecule, far too high. The methods' agreement is therefore also counted without it."], "members": [{"member": "0", "note": "In RPBE another of its products lies lower. It lies at whichever site of one amorphous patch its own search chose, so a difference from another member can be that of their sites.", "r²SCAN+rVV10": -2.1, "HSE06-D3(BJ)": -2.39, "rev-vdW-DF2": -1.83, "RPBE": -0.42, "ωB97M-V": -2.24}, {"member": "1", "note": "Its own record lists a doubt. Its step draws two distant sites together, and its energies may be far lower at a closer pair. It counts from a metastable form of the surface, which other members may not. It lies at whichever site of one amorphous patch its own search chose, so a difference from another member can be that of their sites.", "r²SCAN+rVV10": 0.33, "HSE06-D3(BJ)": 0.35, "rev-vdW-DF2": 0.14, "RPBE": -0.77, "ωB97M-V": 0.39}], "agreement": {"margin": 0.03, "all methods but RPBE": {"on_each_member's_sign": {"agree": 2, "disagree": 0}, "on_each_pair's_order": {"agree": 1, "disagree": 0}}, "all methods": {"on_each_member's_sign": {"agree": 1, "disagree": 1}, "on_each_pair's_order": {"agree": 0, "disagree": 1}}, "HSE06-D3(BJ) against r²SCAN+rVV10": {"on_each_member's_sign": {"agree": 2, "disagree": 0}, "on_each_pair's_order": {"agree": 1, "disagree": 0}, "mean_difference": -0.135, "mean_absolute_difference_as_percent_of_the_mean_size": 12.8, "mean_absolute_difference_in_changes_between_members_as_percent_of_their_mean_size": 12.8}, "rev-vdW-DF2 against r²SCAN+rVV10": {"on_each_member's_sign": {"agree": 2, "disagree": 0}, "on_each_pair's_order": {"agree": 1, "disagree": 0}, "mean_difference": 0.04, "mean_absolute_difference_as_percent_of_the_mean_size": 18.9, "mean_absolute_difference_in_changes_between_members_as_percent_of_their_mean_size": 18.9}, "ωB97M-V against r²SCAN+rVV10": {"on_each_member's_sign": {"agree": 2, "disagree": 0}, "on_each_pair's_order": {"agree": 1, "disagree": 0}, "mean_difference": -0.04, "mean_absolute_difference_as_percent_of_the_mean_size": 8.2, "mean_absolute_difference_in_changes_between_members_as_percent_of_their_mean_size": 8.2}, "RPBE against r²SCAN+rVV10": {"on_each_member's_sign": {"agree": 1, "disagree": 1}, "on_each_pair's_order": {"agree": 0, "disagree": 1}, "mean_difference": 0.29, "mean_absolute_difference_as_percent_of_the_mean_size": 114.4, "mean_absolute_difference_in_changes_between_members_as_percent_of_their_mean_size": 114.4}}}]}